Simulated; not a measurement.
{"formula": "MnGeF6", "space_group": "Fm-3m", "property": "electric field gradients and quadrupole couplings", "method": {"name": "r²SCAN+U (U = 1.7 eV on Mn)", "program": "dft", "known_error": "In our tests on 74 crystals, none a known magnet or with a U, 83 quadrupole couplings lay typically 10% from the measured ones, but small ones can be far off, and in four salts with nearly degenerate d orbitals Fe's Mössbauer splittings were mostly 1.6 to 3 times too large."}, "notes": ["The gradients are for atoms at rest. Vzz is the tensor's principal value of largest size. A coupling is the size of eQVzz/h, for the isotope's tabulated quadrupole moment Q (Stone, IAEA, INDC(NDS)-0833, 2021).", "The gradients are those of the magnetic state, whose order, uneven filling of the orbitals or slight distortion can give a site a gradient or an asymmetry that the structure's symmetry forbids. Where it makes a site's atoms differ, the largest is given. An NQR line leaves out the hyperfine field of that order, which would split it.", "The remaining notes are on the crystal's structure and ground state.", "In our tests on five chlorides and bromides, the gap in r²SCAN with a U was up to 1.5 eV too narrow. We have tested no fluoride, whose gap may be several eV too narrow.", "r²SCAN+U can choose the wrong magnetic order, or give one to a crystal that really has none."], "caution": "The crystal's structure or ground state is in some doubt; see the notes after the results.", "structure": {"cell": {"a": 7.803}, "sites": [["Mn", "4a", 0, 0, 0], ["Ge", "4b", 0.5, 0.5, 0.5], ["F", "24e", 0.2696, 0, 0]], "relaxed_in": "r²SCAN+U (U = 1.7 eV on Mn)", "starting_structure": "a calculated one, made by putting other elements into a structure from the Materials Project or the Crystallography Open Database and relaxing it with the learned potential PET-OMat"}, "values": {"sites": {"Mn": {"Vzz_1e21_V_per_m2": 0.024, "asymmetry": 0.0, "isotope": "55Mn", "quadrupole_coupling_size_MHz": 0.192, "highest_NQR_line_MHz": 0.058}, "Ge": {"Vzz_1e21_V_per_m2": 0.007, "asymmetry": 0.0, "isotope": "73Ge", "quadrupole_coupling_size_MHz": 0.033, "highest_NQR_line_MHz": 0.005}, "F": {"Vzz_1e21_V_per_m2": 16.7, "asymmetry": 0.0, "Vzz_axis": "along ⟨100⟩ (towards a neighbouring Ge)"}}}, "ground_state": {"method": "r²SCAN+U", "program": "dft", "energy_above_hull_meV_per_atom": 17, "magnetic_order": "antiferromagnetic"}, "notes_on_the_results": {"notes": ["Among the atoms of F, Vzz lies along 3 different directions.", "By Löwdin's projections, F's p orbital along the axis of Vzz holds 1.75 electrons, and the two across it 1.96 each on average. These counts move charge from anions to cations, so they compare only between sites with like neighbours, and to about 0.03 electron. In our tests such counts followed large changes of a gradient, but not always those of about 10%.", "The remaining notes are on the crystal's structure and ground state.", "The crystal lies 17 meV per atom above another structure of this formula, one built by analogy with a form of MnSnF₆, in space group R-3."]}, "run_times": {"this_property": ["r²SCAN+U single point with electric field gradients (16 atoms, 216 k-points, spin-polarised): 18 s on 16 vCPUs (AMD EPYC).", "r²SCAN+U single point (16 atoms, 216 k-points, spin-polarised): 24 s on 16 vCPUs (AMD EPYC).", "Together these used 11 vCPU-minutes."]}}